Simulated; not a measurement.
{"formula": "CaIn2SnO6", "space_group": "R3", "property": "orbital make-up of the electronic states", "method": {"name": "r²SCAN, with Löwdin's projections of the states", "program": "our DFT code", "known_error": "In our tests on 61 crystals, our DFT code and VASP agreed within 0.05 eV on a centre and 1 point on a share nine times in ten, but another choice of orbitals often changes a share by 10 to 60% of itself, and typically moves a centre by 0.1 eV, or by 0.3 for an early metal's d and 0.7 for a metal's p."}, "notes": ["Our DFT code projects the states on free atoms' orbitals, made orthogonal by Löwdin's method, and our own script averages over energy, so counts and shares are approximate.", "A shell's centre is the mean energy of the middle 80% of its filled states, over all its element's atoms, and its marks are the means around their 10% and 90% points. Its count includes its share of the bonds, so a formally empty shell has one too.", "What a shell has below the lowest energy that is counted, as in the 2s bands of N, O and F, is left out, so its count can be short.", "Energies are from the valence-band top, and states are counted down to −12 eV, or −17 for In 5s and Sn 5s. A shell may have gaps between its marks, so its centre is a mean and needn't be a level. Weight in a distant band can pull a mark far out, and the centre too.", "The shares of the highest filled and the lowest empty state are means over any states that are degenerate with them. Those within 0.3 eV can differ, since a flatter band nearby can outweigh that state.", "The empty d shell of Ca is projected on for the shares, and not for the counts.", "The d shell of Ca is wide enough to take in part of the neighbours' states, so its weight in the filled states can be too high.", "These states are calculated without spin–orbit coupling, which would split In 5p and Sn 5p.", "The remaining notes are on the crystal's structure and ground state.", "The gap of an oxide of Zn, Cd, In or tetravalent Sn in r²SCAN is often half the real one."], "caution": "Some of these results are doubtful; see the notes after them.", "values": {"filled_shells": {"In 5s": {"electrons_per_atom": 0.6, "centre_eV": -4.46, "lower_mark_eV": -6.7, "upper_mark_eV": -2.5}, "In 5p": {"electrons_per_atom": 0.7, "centre_eV": -2.55, "lower_mark_eV": -4.2, "upper_mark_eV": -1.1}, "Sn 5s": {"electrons_per_atom": 0.7, "centre_eV": -5.67, "lower_mark_eV": -5.8, "upper_mark_eV": -4.6}, "Sn 5p": {"electrons_per_atom": 0.9, "centre_eV": -3.09, "lower_mark_eV": -4.2, "upper_mark_eV": -1.8}, "O 2p": {"electrons_per_atom": 5.0, "centre_eV": -1.64, "lower_mark_eV": -4.3, "upper_mark_eV": -0.2}}, "shares_within_0.3_eV_of_the_valence_band_top_percent": {"O 2p": 95, "Ca 3d": 1, "the rest": 4}, "shares_within_0.3_eV_of_the_conduction_band_bottom_percent": {"In 5s": 31, "O 2p": 13, "Sn 5s": 10, "Sn 5p": 2, "In 5p": 2, "the rest": 42}, "shares_of_the_highest_filled_state_percent": {"O 2p": 96, "the rest": 3}, "shares_of_the_lowest_empty_state_percent": {"In 5s": 32, "Sn 5s": 10, "O 2p": 9, "Sn 5p": 2, "In 5p": 1, "the rest": 46}}, "structure": {"cell": {"a": 5.53, "c": 14.744}, "sites": [["Ca", "3a", 0, 0, 0], ["In", "3a", 0, 0, 0.2156], ["In", "3a", 0, 0, 0.7206], ["Sn", "3a", 0, 0, 0.5128], ["O", "9b", 0.0118, 0.3579, 0.7827], ["O", "9b", 0.0635, 0.6897, 0.2755]], "relaxed_in": "r²SCAN", "starting_structure": "a calculated one from the Alexandria database"}, "ground_state": {"method": "r²SCAN", "program": "our DFT code", "energy_above_hull_meV_per_atom": 35, "magnetic_order": "none"}, "notes_on_the_results": {"notes": ["The rest of the states lies in shells that aren't named, such as most elements' outer s, or in no orbital, as between the atoms. At the conduction-band bottom it is so large that the named shells are a poor description. Most metals' empty p shells aren't projected on, so their neighbours' counts and shares take in part of that weight."]}, "run_times": {"this_property": ["Our DFT code, r²SCAN single point with density of states, 2 runs (10 atoms, 6×6×6 k-mesh, 12×12×12 k-mesh for the density of states): 20 to 23 s each on 16 vCPUs (AMD EPYC).", "Of these, the runs added for the analysis of the shells (methods run: r²SCAN) used 5.3 vCPU-minutes.", "Of these, the runs added for the analysis of the band edges (methods run: r²SCAN) used 6.1 vCPU-minutes.", "A calculation may also rest on runs that weren't added for it."]}}